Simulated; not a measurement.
{"formula": "Cs2ZnV3F12", "space_group": "R-3m", "property": "orbital make-up of the electronic states", "method": {"name": "r²SCAN+U (U = 1 eV on V), with Löwdin's projections of the states", "program": "our DFT code", "known_error": "In our tests on eleven compounds of Cr to Ni, VASP's U, which acts on other orbitals than our DFT code's, gave the d states 1 to 9 points more of the valence edge, in one made the lowest empty state another band's, and moved the d states' centre up by up to 0.4 eV and the anion's p down by up to 0.6 in the five where those were compared, while another choice of orbitals often changes a share by 10 to 60% of itself."}, "notes": ["Our DFT code projects the states on free atoms' orbitals, made orthogonal by Löwdin's method, and our own script averages over energy, so counts and shares are approximate.", "A shell's centre is the mean energy of the middle 80% of its filled states, over all its element's atoms, and its marks are the means around their 10% and 90% points. Its count includes its share of the bonds, so a formally empty shell has one too.", "What a shell has below the lowest energy that is counted, as in the 2s bands of N, O and F, is left out, so its count can be short.", "In our tests against measurement (in arXiv:1505.05245 and arXiv:2007.11150), r²SCAN put the d states of Zn and Cd 1.6 to 3.2 eV too high.", "Energies are from the Fermi level, and states are counted down to −12 eV, or −17 for Cs 5p and Zn 3d. A shell may have gaps between its marks, so its centre is a mean and needn't be a level. Weight in a distant band can pull a mark far out, and the centre too.", "The U lowers the filled states of the shell that it acts on and raises the empty ones, so these figures depend on its size.", "Densities of states are of both spins, and are converged to about 5%, except beside narrow peaks and in dips. Those at the Fermi level are averaged over about 0.1 eV, so beside a steep edge they take in its tail.", "The empty d shell of Cs isn't projected on, though those of Ca, Sr and Ba are. So the other atoms' figures take in part of that weight, and can read up to about a fifth higher than they would beside one of those three.", "The rest of the states lies in shells that aren't named, such as most elements' outer s, or in no orbital, as between the atoms. Most metals' empty p shells aren't projected on, so their neighbours' counts and shares take in part of that weight.", "These states are calculated without spin–orbit coupling, which would split Cs 5p.", "The remaining notes are on the crystal's structure and ground state.", "r²SCAN+U can choose the wrong magnetic order, or give one to a crystal that really has none."], "caution": "The crystal's structure or ground state is in some doubt; see the notes after the results.", "values": {"filled_shells": {"Cs 5p": {"electrons_per_atom": 6.0, "centre_eV": -9.26, "lower_mark_eV": -9.4, "upper_mark_eV": -8.6}, "Zn 3d": {"electrons_per_atom": 10.0, "centre_eV": -6.29, "lower_mark_eV": -8.0, "upper_mark_eV": -4.2}, "V 3d": {"electrons_per_atom": 3.1, "centre_eV": -2.82, "lower_mark_eV": -7.6, "upper_mark_eV": -0.5}, "F 2p": {"electrons_per_atom": 5.7, "centre_eV": -6.38, "lower_mark_eV": -7.9, "upper_mark_eV": -5.1}}, "states_at_the_fermi_level_per_eV_per_atom": 0.26, "mean_states_per_eV_per_atom_in_ranges_from_the_fermi_level": {"−1.5 to 0 eV": 0.26, "−0.3 to 0 eV": 0.18, "0 to 0.3 eV": 0.37, "0 to 1.5 eV": 0.074}, "shares_at_the_fermi_level_percent": {"V 3d": 89, "F 2p": 10, "the rest": 1}, "states_at_the_fermi_level_per_eV_per_atom_of_its_element": {"Zn 3d": 0.001, "V 3d": 1.4, "F 2p": 0.041}}, "structure": {"cell": {"a": 7.417, "c": 18.008}, "sites": [["Cs", "6c", 0, 0, 0.3744], ["Zn", "3a", 0, 0, 0], ["V", "9d", 0.5, 0, 0.5], ["F", "18h", 0.1305, 0.8695, 0.1863], ["F", "18h", 0.1326, 0.8674, 0.9392]], "relaxed_in": "r²SCAN+U (U = 1 eV on V)", "starting_structure": "a calculated one from the Alexandria database"}, "ground_state": {"method": "r²SCAN+U", "program": "our DFT code", "energy_above_hull_meV_per_atom": 4, "magnetic_order": "ferromagnetic", "kind_of_order_is_decided_in_this_method": false}, "notes_on_the_results": {"notes": ["Within 1.5 eV of the Fermi level the density of states, per eV and atom and averaged over about 0.1 eV, is highest (0.96) at −1.15 eV. It stays above half of that from −1.28 to −1.07 eV. Within 1.5 eV of the Fermi level it is lowest (0.000) at +1.35 eV.", "The remaining notes are on the crystal's structure and ground state.", "The magnetic order is undecided, since the lowest states are too close to rank with confidence.", "The electrons with a U may settle in several states, and this is the lowest that a search found in this cell.", "The ground state's Fermi level lies about 0.2 eV above a gap of about 0.5 eV, with 1 electron between them for every 18 atoms, and about 0.2 eV below a gap of about 2.2 eV, with 2 holes between them for every 18 atoms.", "The crystal comes out as a metal with its U, which suits insulators: a U favours moments, and an order of charges or orbitals that would open a gap can be missed."]}, "run_times": {"this_property": ["Our DFT code, r²SCAN+U single point with density of states (18 atoms, 6×6×6 k-mesh, 11×11×11 k-mesh for the density of states, spin-polarised): 76 s on 16 vCPUs (Intel Xeon)."]}}